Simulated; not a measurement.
{"formula": "Nb0.25Ta0.75B2", "space_group": "P6/mmm", "property": "random alloy", "of": {"alloy": "Nb1-xTaxB2", "x": 0.75}, "method": {"name": "r²SCAN on a special quasirandom cell of 60 atoms, at 0 K and without the entropy of mixing", "program": "The DFT code, and icet 4.0 for the arrangement", "known_error": "We have no test on such alloys, and in our tests on eight alloys of two metals, the mixing energy missed the measured or fitted one by 17 meV per atom on average, and by 48 in Cu–Au."}, "notes": ["Neither end member was found to have moments, and the cell was calculated without spin.", "The distances are means over each shared site's 12 nearest atoms.", "The formation energy is relative to bcc Nb, bcc Ta and α-rhombohedral B.", "Our list of phases has no other structure of this formula, so none was compared."], "structure": {"cell": {"a": 3.092, "c": 3.312}, "sites": [[{"Nb": 0.25, "Ta": 0.75}, "1a", 0, 0, 0], ["B", "2d", "1/3", "2/3", 0.5]], "relaxed_in": "r²SCAN", "starting_structure": "one between the relaxed NbB2 and TaB2, both begun in the structure of NbB2, which is a calculated one from the Materials Project"}, "values": {"mixing_energy_meV_per_atom": -2.6, "interaction_parameter_eV_per_shared_site": -0.041, "formation_energy_eV_per_atom": -0.701, "density_g_per_cm3": 10.93, "volume_Å3_per_atom": 9.14, "volume_above_vegards_law_percent": 0.0, "mean_nearest_neighbour_distances_Å": {"Nb–B": 2.44, "Ta–B": 2.43}}, "ground_state": {"method": "r²SCAN", "program": "dft", "energy_above_hull_meV_per_atom": 51}, "notes_on_the_results": {"notes": ["Among measured and predicted phases the hull is of Ta5B12 (R-3m), TaNbB3 (Cmcm) and Nb5B12 (R-3m), and lies 54 meV per atom below the end members in this structure, from which the mixing energy is taken.", "The mixing energy takes the end members on the cell's own k-points, and would be −2.8 meV per atom with them on their usual meshes. In our tests on small cells of metals, the k-points left errors of up to 4 meV per atom in the mixing energy.", "The structure is the supercell's average, in NbB2's symmetry, and the atoms lie up to 0.01 Å from its sites. A learned potential took the relaxation's first steps, and DFT finished it."]}, "run_times": {"this_property": ["r²SCAN single point, 10 runs (3 atoms): from 2 s (11×11×11 k-mesh, light settings) to 29 s (3,600 k-points) on 4 vCPUs (AMD EPYC), summing to 81 s.", "r²SCAN single point (60 atoms, 180 k-points): 2.5 min on 16 vCPUs (AMD EPYC).", "r²SCAN relaxation, 4 runs (3 atoms): from 4 s (1,584 k-points, 6 steps) to 16 s (8,820 k-points, 6 steps) on 4 vCPUs (AMD EPYC), summing to 34 s.", "r²SCAN relaxation (60 atoms, 80 k-points, 5 steps): 2.2 min on 16 vCPUs (AMD EPYC).", "r²SCAN single point with band energies, 2 runs (3 atoms, 2,028 k-points, bands at 540 k-points): 6 to 7 s each on 4 vCPUs (AMD EPYC).", "The learned potential PET-MAD, first guess at the structure, which DFT may not use (3 atoms): 8 s on 4 vCPUs (Intel Xeon).", "The learned potential PET-MAD, relaxations of the shaken end members, with the choice of their supercell (60 atoms): 36 s on 4 vCPUs (AMD EPYC).", "icet and the learned potential PET-MAD, search for a special quasirandom structure, and its relaxation to start DFT from (60 atoms): 32 s on 4 vCPUs (AMD EPYC).", "Together these used 89 vCPU-minutes.", "Its runs, timed or not, include those on its pure end members."]}}